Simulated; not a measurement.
{"formula": "Al2(HPO3)3·4H2O", "space_group": "P2_1", "property": "a calculation that gave no result", "of": {"calculation": "a switching path"}, "method": {"name": "a switching path, for the crystal as relaxed in r²SCAN", "program": "The DFT code for the ground state"}, "notes": ["The remaining notes are on the crystal's structure and ground state.", "The gap in r²SCAN is typically 20 to 30% too narrow, by our tests."], "structure": {"cell": {"a": 7.564, "b": 9.917, "c": 8.1, "beta": 111.15}, "sites": [["Al", "2a", 0.0635, 0, 0.0234], ["Al", "2a", 0.4116, 0.7737, 0.6246], ["H", "2a", 0.0459, 0.738, 0.457], ["H", "2a", 0.1058, 0.1594, 0.3674], ["H", "2a", 0.1285, 0.8251, 0.336], ["H", "2a", 0.1614, 0.5932, 0.2923], ["H", "2a", 0.241, 0.4538, 0.244], ["H", "2a", 0.2616, 0.2424, 0.5069], ["H", "2a", 0.2699, 0.9478, 0.7706], ["H", "2a", 0.2697, 0.0297, 0.6026], ["H", "2a", 0.3509, 0.6792, 0.0768], ["H", "2a", 0.3793, 0.3065, 0.9154], ["H", "2a", 0.461, 0.4535, 0.7829], ["P", "2a", 0.2184, 0.7215, 0.9142], ["P", "2a", 0.2526, 0.2747, 0.9994], ["P", "2a", 0.4554, 0.9737, 0.3429], ["O", "2a", 0.0408, 0.6375, 0.8779], ["O", "2a", 0.084, 0.3686, 0.923], ["O", "2a", 0.1368, 0.5188, 0.2088], ["O", "2a", 0.1538, 0.1837, 0.493], ["O", "2a", 0.1592, 0.7539, 0.4258], ["O", "2a", 0.1845, 0.8721, 0.9267], ["O", "2a", 0.2039, 0.1276, 0.9547], ["O", "2a", 0.2409, 0.9744, 0.2504], ["O", "2a", 0.3049, 0.6975, 0.7741], ["O", "2a", 0.3244, 0.9509, 0.6773], ["O", "2a", 0.3531, 0.3025, 0.1973], ["O", "2a", 0.4683, 0.6044, 0.5603], ["O", "2a", 0.4885, 0.353, 0.5311]], "relaxed_in": "r²SCAN", "starting_structure": "a calculated one from the Materials Project"}, "ground_state": {"method": "r²SCAN", "program": "dft", "energy_above_hull_meV_per_atom": 2, "magnetic_order": "none"}, "notes_on_the_results": {"notes": ["The polarisation would be the change from a reference, a non-polar structure halfway to the reversed crystal, and each one that DFT was given couldn't be relaxed, or changed too far as it relaxed. The search found only far references, which take a large shear, or a shift of over 1.2 Å for some atom or 0.56 Å as a root mean square. A real crystal may well not switch by so long a route. Of five far references that were found, DFT was given only the one that a learned potential, PET-OMat, chose after relaxing each itself. No value here is the potential's."]}, "run_times": {"this_calculation": ["The learned potential PET-OMat, screening of polarisation-switching paths (58 atoms, 5 paths): 2.0 min on 4 vCPUs (AMD EPYC).", "r²SCAN relaxation, 3 runs (58 atoms): from 6 s (20 k-points, 2 steps) to 45 s (20 k-points, 24 steps) on 16 vCPUs (AMD EPYC), summing to 69 s.", "Together these used 27 vCPU-minutes."]}}